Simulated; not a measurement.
{"formula": "Mg5Al2Sn", "space_group": "I4/mcm", "property": "optical response and colour of a metal", "method": {"name": "r²SCAN", "program": "dft", "known_error": "In our tests on 21 metals, its reflectance near 633 nm missed the measured one by 4 percentage points in the median, but by 19 to 28 in copper, TiN and AuAl₂, and in an earlier test by 38 in VN."}, "notes": ["The spectrum is that of independent particles, without local fields or spin–orbit coupling. The free electrons' damping isn't calculated, but taken as 0.1 eV. The transitions between bands are smeared by 0.1 eV, and their lifetimes, which would smooth peaks and dips, are left out.", "A reflectance is a flat surface's at normal incidence, and the colour is that of its mirror reflection in daylight. They and ε are means over polarisations. The film is free-standing and has that mean ε, and the sunlight is AM1.5G. The sphere is far smaller than the wavelength, and a value for a range is a mean over photon energy. The dip is the lowest clear local minimum from 390 to 750 nm, and its place is only rough.", "The lowest plasmon is taken as the first energy at which ε₁ rises through zero with an ε₂ under 2, or under 5 if that zero is sharp. The strongest peak of energy loss can lie far higher. Over 8 eV ε₁ often grazes zero, so the plasmon can be many eV wide, and another zero could have counted. Its energy hasn't been tested against measurement."], "values": {"unscreened_plasma_energy_of_free_electrons_eV": 5.24, "least_unscreened_plasma_energy_over_polarisations_eV": 4.99, "polarisation_of_plasmon_and_onset": "none, as they are those of the mean ε", "lowest_plasmon_eV": 12.63, "interband_onset_eV": null, "reflectance_percent": {"450 nm": 77, "550 nm": 75, "633 nm": 75, "650 nm": 76}, "permittivity_at_633_nm": {"ε1": -21, "ε2": 24}, "dip_in_reflectance": {"wavelength_nm": 570, "reflectance_percent": 75}, "interband_ε2": {"0.5 eV": 103, "0.75 eV": 81, "1 eV": 62, "1.25 eV": 48, "1.5 eV": 35, "2 eV": 23, "3 eV": 9.5, "5 eV": 2.0}, "plasmonic_quality_−ε1/ε2_at_633_nm": 0.89, "colour_CIELAB": {"L*": 89, "a*": 0, "b*": -1, "C*": 1}, "sunlight_absorbed_by_an_opaque_piece_percent": 22, "daylight_through_a_10_nm_film_percent": 16, "width_of_hyperbolic_range_eV": 0.0, "absorption_of_a_small_sphere_in_water_um2_per_um3": {"400 to 700 nm": 9.2, "700 to 1350 nm": 2.5}, "mean_interband_ε2_from_800_to_2500_nm": 62}, "structure": {"cell": {"a": 7.1, "c": 13.958}, "sites": [["Mg", "4c", 0, 0, 0], ["Mg", "16l", 0.1633, 0.6633, 0.1479], ["Al", "8h", 0.3698, 0.8698, 0], ["Sn", "4a", 0, 0, 0.25]], "relaxed_in": "r²SCAN", "starting_structure": "a calculated one from the Alexandria database"}, "ground_state": {"method": "r²SCAN", "program": "dft", "energy_above_hull_meV_per_atom": 124, "magnetic_order": "none"}, "notes_on_the_results": {"notes": ["The free electrons' plasma energy is 5.24 eV (5.4 across c and 5.0 along c). With the transitions between bands, the lowest plasmon lies at 12.63 eV, where the mean ε₁ rises through zero and ε₂, with the free electrons' part, is 0.09.", "The mean ε₂ of the transitions between bands is already over 1 at 0.3 eV, the lowest energy that is looked at, so no onset is given. A clear window, in which it stays under 1 just above the plasmon, is looked for only where the plasmon lies under 5 eV.", "At 633 nm, depending on the polarisation, it reflects 76% across c and 74% along c, a contrast of 3 points by the unrounded values.", "The absorption of a small sphere of it in water has no strong, clear peak between 0.5 and 5 eV, but rises to 128 μm² per μm³ by 5 eV. The sphere's plasmon needs ε₁ near −3.5 and a small ε₂."]}, "run_times": {"this_property": ["r²SCAN single point with independent-particle optics (16 atoms, 200 k-points, 100-point k-mesh for the optics, 173 bands, k·p interpolation between the k-points): 3.7 min on 4 vCPUs (Intel Xeon)."]}}